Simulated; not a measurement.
{"formula": "GaAl7N8", "space_group": "Cm", "property": "a dopant's or impurity's charge states, levels and formation energy", "of": {"defect": "As on Al's site", "site": ["Al", "2a", 0.5827, 0, 0.666]}, "series": ["Guests on Al's site in GaAl7N8 (Cm)", "As on Al's site in different crystals"], "results": {"r²SCAN": {"method": {"name": "r²SCAN supercell at one k-point, searched from several starting structures in PBEsol, corrected for its size, and set against HSE06's band edges, with the energies of the states that are stable or nearly so from a larger supercell of 128 atoms", "program": "VASP 6.6.1 for the supercells and the alignment of the band edges, and our DFT code for the host's permittivities, gap in HSE06 and competing phases, with our own scripts for the search, the relaxations and the size correction", "known_error": "As it's run here, against 16 measured levels of s and p elements on a site (12 in Si or Ge), this method was 0.09 eV off on average, or 7% of the gap (34% at worst), where guessing mid-gap is 31% off. That passed our mark. It gave no value for 2 more. The tests of the method as it's run here weren't blind: the calculation, and our rules for which values count, were refined after results on those cases had been seen, though nothing was fitted to them. Formation energies were checked only for 8 interstitial 3d metals in Si, and were 0.43 eV (16%) from measured ones on average, and mostly too low.", "formation_energies": "They are VASP's, all lowered by 0.06 eV, which is our DFT code's difference from it on single points at a charge of +2, each with its own elements. That is because VASP's PAW files here are lighter."}, "values": {"host_band_gap_in_HSE06_eV": 5.23, "stable_charges": [2, 0, -1, -2], "transition_levels": [{"charges": "+2/0", "above_valence_band_eV": 3.14, "below_conduction_band_eV": 2.09}, {"charges": "0/-1", "above_valence_band_eV": 4.54, "below_conduction_band_eV": 0.69}, {"charges": "-1/-2", "above_valence_band_eV": 4.6, "below_conduction_band_eV": 0.63}], "formation_energy_with_fermi_level_at_valence_band_top_eV": {"+1": 2.05, "0": 5.03, "-1": 9.57, "-2": 14.16, "-3": 19.73, "-4": 25.32}, "formation_energy_with_fermi_level_in_mid_gap_eV": 3.98, "growth_for_these_energies": {"favours_the_defect": "most", "chemical_potentials_from_elements_at_0_K_eV": {"As": -0.64, "Al": -2.23}, "in_equilibrium_with": ["N₂ gas at 1000 K and 1 bar", "solid GaAs from the Materials Project", "solid GaN from the Materials Project", "solid AlN from the Materials Project"]}, "unpaired_electrons": {"+2": 0, "0": 0, "-1": 1, "-2": 0}, "capture_of_a_carrier": {"charge_before": 0, "captures": "hole", "zero_phonon_line_eV": 2.98, "relaxation_energy_eV": 1.21, "mean_phonon_energy_meV": 57, "huang_rhys_factor": 21.1, "classical_barrier_to_nonradiative_capture_eV": 0.65, "emission_peak_if_radiative_eV": 1.77, "emission_width_at_300_K_eV": 0.69}}, "bader_charges": {"method": "Bader's partition of r²SCAN's density in our DFT code, on VASP's structures and spins, in units of e. They are usually much smaller than formal charges.", "by_the_cell's_charge": {"+2": {"guest": 2.23, "atom_that_it_replaces": 2.5, "nearest_neighbours": [{"element": "N", "count": 4, "mean_charge": -2.02, "in_the_perfect_crystal": -2.45}]}, "0": {"guest": 1.3, "atom_that_it_replaces": 2.5, "nearest_neighbours": [{"element": "N", "count": 3, "mean_charge": -2.08, "in_the_perfect_crystal": -2.43}]}, "−1": {"guest": 0.72, "atom_that_it_replaces": 2.5, "nearest_neighbours": [{"element": "N", "count": 2, "mean_charge": -2.08, "in_the_perfect_crystal": -2.4}]}, "−2": {"guest": 0.17, "atom_that_it_replaces": 2.5, "nearest_neighbours": [{"element": "N", "count": 2, "mean_charge": -2.11, "in_the_perfect_crystal": -2.4}]}}}, "second_code": {"method": "Our DFT code repeated the stable states in r²SCAN as single points on VASP's structures and spins, with its own PAW files and its own energies of the elements. It then searched each for a lower electronic state, with the spin free and the atoms held. The structures, the band edges, any change in a larger supercell and any hydrogen-like estimate are taken from the first calculation, so those aren't checked.", "levels_above_valence_band": {"(+2/0)": {"VASP_eV": 3.14, "dft_eV": 3.15, "difference_as_percent_of_the_gap": 0.2}, "(0/−1)": {"VASP_eV": 4.54, "dft_eV": 4.55, "difference_as_percent_of_the_gap": 0.2}, "(−1/−2)": {"VASP_eV": 4.6, "dft_eV": 4.58, "difference_as_percent_of_the_gap": -0.3}}, "formation_energy_from_the_elements_in_mid_gap": {"VASP_eV": 5.63, "dft_eV": 5.57, "difference_as_percent": -1.0}, "search_by_charge": {"+2": "It found no state more than 0.05 eV lower.", "0": "It found no state more than 0.05 eV lower.", "−1": "It found no state more than 0.05 eV lower.", "−2": "It found no state more than 0.05 eV lower."}}, "g0w0": {"method": "Our DFT code ran G₀W₀ from r²SCAN, without spin–orbit coupling, on the host's own cell, with a k-mesh of 3×3×3, and on the defect's closed shells, with the supercell's 64 sites and one k-point. A closed shell's quasiparticle gives the level with the atoms held, and our own code corrects that for the cell's size, taking its charge as a point. VASP's energy of the relaxation that follows is added where an electron leaves, and subtracted where one arrives. A level that takes several electrons at once is the mean of its steps. These levels weren't converged in the cell's size or checked against measurements, and a d or f level can depend strongly on the functional from which G₀W₀ starts.", "host's_gap_eV": 5.96, "levels": {"(+2/0)": {"r²SCAN's_level_as_percent_of_HSE06's_gap": 60, "G₀W₀'s_level_above_its_valence_band_eV": 3.38, "as_percent_of_its_gap": 57, "steps": [{"from_charge": 2, "to_charge": 1, "G₀W₀'s_level_with_the_atoms_held_eV": 4.83, "r²SCAN's_relaxation_energy_eV": 1.13, "change_in_a_larger_supercell_eV": -0.01}, {"from_charge": 0, "to_charge": 1, "G₀W₀'s_level_with_the_atoms_held_eV": 1.67, "r²SCAN's_relaxation_energy_eV": 1.21, "change_in_a_larger_supercell_eV": 0.2}]}, "(0/−1)": {"r²SCAN's_level_as_percent_of_HSE06's_gap": 87, "G₀W₀'s_level_above_its_valence_band_eV": 4.93, "as_percent_of_its_gap": 83, "steps": [{"from_charge": 0, "to_charge": -1, "G₀W₀'s_level_with_the_atoms_held_eV": 6.3, "r²SCAN's_relaxation_energy_eV": 1.36, "change_in_a_larger_supercell_eV": -0.01}]}, "(−1/−2)": {"r²SCAN's_level_as_percent_of_HSE06's_gap": 88, "G₀W₀'s_level_above_its_valence_band_eV": 4.83, "as_percent_of_its_gap": 81, "steps": [{"from_charge": -2, "to_charge": -1, "G₀W₀'s_level_with_the_atoms_held_eV": 3.82, "r²SCAN's_relaxation_energy_eV": 0.89, "change_in_a_larger_supercell_eV": 0.12}]}}}}, "HSE06": {"method": {"name": "HSE06 supercell at one k-point, with the atoms relaxed from where r²SCAN left them after a search in PBEsol, and corrected for its size, with r²SCAN's changes of energy in a larger supercell of 128 atoms", "program": "Our DFT code, after the semilocal runs in VASP 6.6.1, with our own scripts for the search, the relaxations and the size correction", "known_error": "As it's run here, against 18 measured levels of s and p elements on a site (13 in Si or Ge), this method was 0.08 eV off on average, or 9% of the gap (36% at worst), and mostly too high, where guessing mid-gap is 32% off. That passed our mark. The tests of the method as it's run here weren't blind: the calculation, and our rules for which values count, were refined after results on those cases had been seen, though nothing was fitted to them."}, "values": {"host_band_gap_eV": 5.23, "stable_charges": [2, 0, -2], "further_charges_may_be_stable": true, "transition_levels": [{"charges": "+2/0", "above_valence_band_eV": 3.14, "below_conduction_band_eV": 2.09}, {"charges": "0/-2", "above_valence_band_eV": 4.5, "below_conduction_band_eV": 0.72}]}}, "DD-RSH-CAM": {"method": {"name": "DD-RSH-CAM supercell at one k-point, with the atoms relaxed from where r²SCAN left them after a search in PBEsol, and corrected for its size, with r²SCAN's changes of energy in a larger supercell of 128 atoms", "program": "Our DFT code, after the semilocal runs in VASP 6.6.1, with our own scripts for the search, the relaxations and the size correction", "known_error": "As it's run here, against 16 measured levels of s and p elements on a site (13 in Si or Ge), this method was 0.10 eV off on average, or 10% of the gap (42% at worst), and mostly too high, where guessing mid-gap is 31% off. That passed our mark. It gave no value for 2 more. The tests of the method as it's run here weren't blind: the calculation, and our rules for which values count, were refined after results on those cases had been seen, though nothing was fitted to them."}, "values": {"host_band_gap_eV": 5.99, "stable_charges": [2, 0, -2], "further_charges_may_be_stable": true, "transition_levels": [{"charges": "+2/0", "above_valence_band_eV": 3.79, "below_conduction_band_eV": 2.2}, {"charges": "0/-2", "above_valence_band_eV": 5.09, "below_conduction_band_eV": 0.9}]}}}, "formation_energy_from_the_elements_in_mid_gap": {"about": "The guest comes from its element at 0 K, and any atom that it replaces returns to its own, so no compound limits their chemical potentials. The Fermi level is in the middle of HSE06's gap, and each method has its own lowest charge there. The elements have r²SCAN's structures and magnetic orders in each method, but for weak moments and moves worth under 0.05 eV, and any change that r²SCAN found in a larger supercell is added in each. Unless it's noted otherwise, the r²SCAN and rev-vdW-DF2 values are VASP's, shifted by our DFT code's difference from it on single points in r²SCAN. The HSE06 value comes from the same code and supercells as its levels, with no dispersion forces. The rev-vdW-DF2 value comes from single points in VASP on r²SCAN's structures and spins, at each charge within 0.5 eV of the lowest in r²SCAN. HSE06's and rev-vdW-DF2's formation energies haven't been checked against measurements.", "r²SCAN": {"program": "VASP, shifted towards our DFT code", "charge": 2, "energy_eV": 5.57}, "HSE06": {"program": "our DFT code", "charge": 2, "energy_eV": 5.44, "by_charge_with_fermi_level_at_valence_band_top_eV": {"+2": 0.21, "0": 6.49, "−2": 15.5}}, "rev-vdW-DF2": {"program": "VASP, shifted towards our DFT code", "charge": 2, "energy_eV": 5.55}, "agreement": {"on_the_sign": "they agree", "spread_eV": 0.13, "spread_as_percent_of_the_mean_size": 2}}, "explaining_quantities": {"about": "These are for the first supercell, and the charges that came out stable, except those whose energy is only an estimate. Each functional relaxes from the last one's structure, and stops once it's predicted to gain under 8 meV more (16 in r²SCAN, after its first step), so distances may be a few hundredths of an Å off its own minimum, or still the last one's. One k-point can split bonds that should be equal, by as much as 6% for a soft centre in a narrow gap, and so a splitting of that size doesn't show a real distortion. A guest's move off its site may be false too. Orbitals are Kohn–Sham ones at the supercell's one k-point, which misses the band edges, and count from that functional's own valence-band top with no correction for the cell's charge, so they aren't transition levels. The nearest atoms needn't all be bonded.", "host_band_edges_on_r²SCAN's_structure_with_the_mean_potentials_aligned": {"r²SCAN": {"valence_band_top_eV": 0.0, "conduction_band_bottom_eV": 4.48}, "HSE06": {"valence_band_top_eV": -0.63, "conduction_band_bottom_eV": 4.59}}, "host_static_permittivity_in_r²SCAN_principal_values": [8.0, 8.0, 9.3], "r²SCAN": {"moments_and_shares": "within VASP's atomic spheres", "nearest_atoms_of_the_replaced_atom_Å": {"N": [1.89, 1.89, 1.89, 1.91]}, "by_charge": {"+2": {"no_atom_moved_in_this_functional": true, "nearest_atoms_Å": {"N": [1.83, 1.83, 1.83, 1.84]}, "guest_off_its_site_Å": 0.01, "largest_move_of_a_host_atom_Å": 0.07, "the_cell's_moment_μB": 0, "highest_filled_orbital": {"eV": -0.29, "percent_on_the_guest": 0}, "lowest_empty_orbital": {"eV": 4.05, "percent_on_the_guest": 29}}, "0": {"nearest_atoms_Å": {"N": [1.93, 1.93, 1.94, 2.72]}, "guest_off_its_site_Å": 0.04, "largest_move_of_a_host_atom_Å": 0.79, "the_cell's_moment_μB": 0, "highest_filled_orbital": {"eV": 1.58, "percent_on_the_guest": 24}, "lowest_empty_orbital": {"eV": 4.77, "percent_on_the_guest": 37}}, "-1": {"nearest_atoms_Å": {"N": [1.96, 1.97, 2.51, 2.56]}, "guest_off_its_site_Å": 0.38, "largest_move_of_a_host_atom_Å": 0.75, "the_cell's_moment_μB": 1, "moment_on_the_guest_μB": 0.28, "highest_filled_orbital": {"eV": 2.67, "percent_on_the_guest": 46}, "lowest_empty_orbital": {"eV": 3.86, "percent_on_the_guest": 48}}, "-2": {"nearest_atoms_Å": {"N": [2.01, 2.02, 2.5], "Al": [2.59]}, "guest_off_its_site_Å": 0.55, "largest_move_of_a_host_atom_Å": 0.76, "the_cell's_moment_μB": 0, "highest_filled_orbital": {"eV": 2.76, "percent_on_the_guest": 47}, "lowest_empty_orbital": {"eV": 4.93, "percent_on_the_guest": 26}}}}, "HSE06": {"moments_and_shares": "Hirshfeld's and Voronoi's, in our DFT code", "nearest_atoms_of_the_replaced_atom_Å": {"N": [1.89, 1.89, 1.89, 1.91]}, "by_charge": {"+2": {"nearest_atoms_Å": {"N": [1.81, 1.81, 1.81, 1.82]}, "guest_off_its_site_Å": 0.0, "largest_move_of_a_host_atom_Å": 0.08, "the_cell's_moment_μB": 0, "highest_filled_orbital": {"eV": -0.3, "percent_on_the_guest": 0}, "lowest_empty_orbital": {"eV": 5.22, "percent_on_the_guest": 18}}, "0": {"nearest_atoms_Å": {"N": [1.91, 1.91, 1.91, 2.72]}, "guest_off_its_site_Å": 0.03, "largest_move_of_a_host_atom_Å": 0.81, "the_cell's_moment_μB": 0, "highest_filled_orbital": {"eV": 1.66, "percent_on_the_guest": 23}, "lowest_empty_orbital": {"eV": 5.63, "percent_on_the_guest": 22}}, "-2": {"nearest_atoms_Å": {"N": [1.99, 2.0, 2.51], "Al": [2.61]}, "guest_off_its_site_Å": 0.52, "largest_move_of_a_host_atom_Å": 0.77, "the_cell's_moment_μB": 0, "highest_filled_orbital": {"eV": 2.91, "percent_on_the_guest": 42}, "lowest_empty_orbital": {"eV": 5.73}}}}, "DD-RSH-CAM": {"moments_and_shares": "Hirshfeld's and Voronoi's, in our DFT code", "nearest_atoms_of_the_replaced_atom_Å": {"N": [1.89, 1.89, 1.89, 1.91]}, "by_charge": {"+2": {"nearest_atoms_Å": {"N": [1.8, 1.81, 1.81, 1.82]}, "guest_off_its_site_Å": 0.01, "largest_move_of_a_host_atom_Å": 0.09, "the_cell's_moment_μB": 0, "highest_filled_orbital": {"eV": -0.31, "percent_on_the_guest": 0}, "lowest_empty_orbital": {"eV": 6.26, "percent_on_the_guest": 15}}, "0": {"nearest_atoms_Å": {"N": [1.9, 1.91, 1.91, 2.75]}, "guest_off_its_site_Å": 0.04, "largest_move_of_a_host_atom_Å": 0.83, "the_cell's_moment_μB": 0, "highest_filled_orbital": {"eV": 1.7, "percent_on_the_guest": 25}, "lowest_empty_orbital": {"eV": 6.52}}, "-2": {"nearest_atoms_Å": {"N": [1.98, 1.99, 2.54], "Al": [2.6]}, "guest_off_its_site_Å": 0.53, "largest_move_of_a_host_atom_Å": 0.78, "the_cell's_moment_μB": 0, "highest_filled_orbital": {"eV": 3.08, "percent_on_the_guest": 43}, "lowest_empty_orbital": {"eV": 6.67, "percent_on_the_guest": 18}}}}}, "structure": {"host": {"relaxed_in": "r²SCAN", "relaxed_by": "our DFT code", "cell": {"a": 10.019, "b": 6.231, "c": 7.364, "beta": 132.87}, "sites": [["Ga", "2a", 0, 0, 0], ["Al", "2a", 0.0854, 0, 0.6667], ["Al", "2a", 0.5012, 0, 0.0005], ["Al", "2a", 0.5827, 0, 0.666], ["Al", "4b", 0.2511, 0.2502, 0.5008], ["Al", "4b", 0.3348, 0.2494, 0.1681], ["N", "2a", 0.3109, 0, 0.0007], ["N", "2a", 0.3929, 0, 0.6667], ["N", "2a", 0.8052, 0, 1], ["N", "2a", 0.8928, 0, 0.6602], ["N", "4b", 0.0613, 0.2506, 0.5008], ["N", "4b", 0.1471, 0.2548, 0.1709]], "starting_structure": "an ordered model of a disordered alloy, made by putting other elements into a structure from the Materials Project or the Crystallography Open Database and relaxing it with the learned potential PET-OMat"}, "defect_in_r²SCAN": {"supercell_vectors_Å": [[-5.009, -6.231, -5.396], [5.009, -6.231, 5.396], [-5.01, -6.231, 5.398]], "the_16_nearest_atoms_from_the_guest_by_charge_Å": {"+2": [["N", 0.55, 0.0, 1.74], ["N", 0.6, 1.5, -0.87], ["N", 0.61, -1.5, -0.87], ["N", -1.84, 0.0, -0.01], ["Al", -2.51, 0.0, 1.85], ["Al", -2.51, -1.6, -0.93], ["Al", -2.51, 1.6, -0.93], ["Al", 2.58, 1.56, -0.9], ["N", 3.14, 0.0, -0.04], ["Al", 2.58, -1.56, -0.9], ["Ga", 2.58, 0.0, 1.8], ["Al", 0.0, 1.54, -2.74], ["Al", 0.0, -1.54, -2.74], ["Al", 0.01, 3.16, 0.02], ["Al", 0.01, -3.16, 0.02], ["Al", 0.0, -1.61, 2.72]], "0": [["N", 0.64, 0.0, 1.82], ["N", 0.73, -1.56, -0.87], ["N", 0.73, 1.57, -0.87], ["N", -2.71, 0.0, 0.06], ["Al", 0.0, -1.55, -2.66], ["Al", 0.0, 1.56, -2.66], ["Al", 0.02, -3.11, 0.04], ["Al", 0.01, 3.11, 0.04], ["Al", 0.0, -1.56, 2.74], ["Al", 0.0, 1.57, 2.74], ["Al", 2.65, -1.55, -0.86], ["Al", 2.64, 1.55, -0.86], ["Ga", 2.62, 0.0, 1.81], ["Al", -2.64, -1.57, -0.87], ["Al", -2.64, 1.58, -0.87], ["Al", -2.64, 0.0, 1.88]], "-1": [["N", 0.82, 0.32, 1.75], ["N", 0.92, -1.34, -1.1], ["N", 0.88, 2.06, -1.14], ["N", -2.54, 0.35, -0.12], ["Al", 0.14, -2.77, -0.12], ["Al", 0.13, -1.25, 2.57], ["Al", -2.48, -1.25, -1.03], ["Al", -2.5, 0.32, 1.71], ["Al", 0.16, -1.23, -2.83], ["Al", 0.15, 1.89, 2.56], ["Al", 2.78, -1.22, -1.04], ["Ga", 2.76, 0.33, 1.63], ["Al", -2.47, 1.92, -1.04], ["N", -1.77, -2.79, -0.19], ["N", 0.74, -2.79, 1.66], ["N", -1.78, -1.19, 2.6]], "-2": [["N", 0.91, 0.46, 1.73], ["N", 1.03, -1.25, -1.21], ["N", -2.45, 0.46, -0.16], ["Al", 0.2, -2.57, -0.16], ["Al", 0.2, -1.12, 2.46], ["Al", -2.38, -1.14, -1.07], ["N", 1.05, 2.37, -1.29], ["Al", -2.41, 0.44, 1.67], ["Al", 0.26, -1.08, -2.89], ["N", -1.71, -2.69, -0.25], ["Al", 0.24, 2.02, 2.49], ["N", 0.86, -2.68, 1.61], ["Al", 2.87, -1.08, -1.11], ["N", -1.71, -1.07, 2.57], ["Ga", 2.83, 0.47, 1.56], ["Al", -2.34, 2.03, -1.09]]}}}, "notes": {"on all the methods": ["Charges from +2 to −4 were calculated, in a supercell of 64 atoms whose images lie 9.6 Å apart. There, at one mean-value k-point, away from Γ, VASP relaxed 192 defect structures with PBEsol, and then, with r²SCAN, the best at each charge that the defect held. A relaxation stops, often at its first step in the second functional, once it is predicted to gain under 4 meV more in the first or 8 meV in the second (16 after its first step), and that gain is counted. One that runs out of steps may have up to 50 meV left. The size correction (after Kumagai and Oba) uses a static permittivity of 8.0 to 9.3 by axis. Of the structures in PBEsol, 56 began from random distortions on the reported site, at charges of +2, +1, 0, −1, −2 and −3. Where PBEsol left other forms near the best there, the lowest few were relaxed in r²SCAN too. Last, 17 in PBEsol began from the best structure of a nearby charge. That stage found no clearly lower state that is counted. Since the first supercell's size can decide between close structures, two more of them, at charges of −1 and −2, were relaxed in r²SCAN in a larger one too. No clearly lower state came of that. Each of three sites of Al had its own search through the charges. The numbers here are for the site Al3, on which the defect costs least in r²SCAN, to within 0.05 eV, at a charge of 0. Of the five sites that Al has, only three were calculated.", "The levels on the other sites are only for information, and are from r²SCAN's energies in the first supercell, counted from HSE06's valence-band top. On Al4 it costs 0.10 eV less in mid-gap, and has (+2/0) at 3.13 eV; (0/−2) at 4.59 eV. On Al5 it costs 0.05 eV less in mid-gap, and has (+2/0) at 3.10 eV; (0/−2) at 4.50 eV.", "Only the nearest neighbours are listed, so longer bonds may be left out.", "An element's sites are numbered in the order in which the structure lists them.", "Every value leaves out spin–orbit coupling, which in r²SCAN hardly changes the host's gap.", "The host was relaxed with its symmetry kept. On a coarser k-mesh that both codes took, VASP's gap with the supercell's PAW files differs from our DFT code's in HSE06 by −0.008 eV (−0.2%), and in DD-RSH-CAM by −0.045 eV (−0.7%). The conduction-band bottom is set by our DFT code's gap, so depths below it from VASP's cells would change by as much against VASP's own.", "DD-RSH-CAM's share of exact exchange comes from the electronic permittivity in r²SCAN, and wasn't made self-consistent. Fitted to the screening in the random-phase approximation on r²SCAN's bands, its inverse range is 1.44 Å⁻¹.", "The search can still miss a lower structure. In 91 settled defects of a random sample, twelve further random starting structures at each charge that they held lowered the least energy at some Fermi level by over 0.1 eV in 11, in r²SCAN's first supercell. The median of those falls was 0.4 eV (17% of the gap), and the largest 1.9 eV. Counting unstable charges too, 27 of 424 states fell by over 0.1 eV. This record's values include no such further random structures.", "To scale any error here, 0.1 eV is 1.9% of this crystal's gap in HSE06. The tests and other runs of ours that the methods' notes cite mostly used earlier builds of the programs."], "on r²SCAN": ["Aligned by the mean electrostatic potential, HSE06's valence-band top lies 0.63 eV below r²SCAN's, and its conduction-band bottom 0.11 eV above r²SCAN's, whose gap is 4.48 eV with the supercell's settings. Unless it is said below, a deep level stays put while those edges move, so its depth changes by that edge's shift.", "With r²SCAN, VASP also relaxed the states that are stable or nearly so in a larger supercell, of 128 atoms whose images lie 11.8 Å apart, and corrected them likewise. That changed their energies by −0.02 eV at +2, −0.03 eV at +1, +0.17 eV at 0, +0.16 eV at −1 and +0.28 eV at −2. The results include those changes, while the structures and the relaxation that follows a capture are the first cell's. Any other charge takes the change of the nearest one that was repeated. Counting from the valence-band top, the first cell alone gave (+2/0) at 3.04 eV; (0/−2) at 4.51 eV. A still larger cell might move (−1/−2) by up to as much again, either way.", "The level (+2/0) takes more than one electron at once (negative U), and there the charge +1 lies 0.16 eV higher.", "At a charge of +2, it has 4 N at 1.83 Å, where Al had 4 N at 1.89 Å. At a charge of 0, it has 3 N at 1.93 Å, where Al had 4 N at 1.89 Å (of which 1 N is now 2.72 Å away), and one N atom has moved 0.8 Å away from the defect's site. At a charge of −1, with one unpaired electron and 77% of the atoms' spin on one As and one N, it has 2 N at 1.96 Å, where Al had 4 N at 1.89 Å (of which 2 N are now 2.51 to 2.56 Å away), and lies 0.4 Å off the site, and one N atom has moved 0.8 Å away from the defect's site. At a charge of −2, it has 2 N at 2.02 Å, where Al had 4 N at 1.89 Å (of which 2 N are now 2.50 to 2.90 Å away), and lies 0.5 Å off the site, and one N atom has moved 0.8 Å away from the defect's site.", "At a charge of −4 it or the atoms near it can rearrange, but the best such structure that was found misses being stable by 0.69 eV where it comes nearest: it has 2 N at 2.19 to 2.30 Å and 2 Al at 2.42 Å, where Al had 4 N at 1.89 Å (of which 2 N are now 2.85 to 2.99 Å away), and lies 0.8 Å off the site, and one N atom has moved 1.1 Å away from the defect's site.", "These energies put the crystal 2 meV per atom above its competing phases of other formulas, which is within the functional's error, so it is taken as level with them, which narrows the chemical potentials' range or fixes them.", "At a charge of 0 the defect can capture a hole from the valence-band top, which frees 2.98 eV. The atoms then move, by 3.8 amu^½ Å in mass-weighted distance, and give 1.21 eV to phonons, so the emission peaks at 1.77 eV. Of that relaxation, 0.26 eV is the correction for the cell's size, mostly for the ions' polarisation beyond it. The motion and its forces are only those within the cell. By the forces that set off that motion, the phonons' mean energy is 57 meV, and so the Huang–Rhys factor is 21. That makes the band 0.62 eV wide at half its height in the cold, and 0.69 eV at 300 K. The two states' parabolas cross 0.65 eV up, which is the classical barrier to capture without light. Any error in HSE06's gap passes into these energies. This capture is at the level (+1/0), 2.98 eV above the valence-band top and 2.25 eV below the conduction-band bottom. That isn't among the levels above, since the state at a charge of +1 misses being stable by 0.16 eV where it comes nearest. In that state, with one unpaired electron and 89% of the atoms' spin on one As and four N, it has 4 N at 1.94 to 1.99 Å, where Al had 4 N at 1.89 Å. Stiff modes rule the phonons' mean energy, so the Huang–Rhys factor is a lower bound. In our tests of an earlier version of this method in GaN, emission peaks were 0.15 to 0.9 eV too low, or 4 to 26% of its gap.", "N₂ is taken as no richer than at 1000 K and 1 bar, and all else is at 0 K. With the Fermi level less than 0.62 eV above the valence-band top its energy is below zero, so it would form until it had pushed the Fermi level back.", "The size correction reaches 3.2 eV in the first supercell, so the energy at a charge of −3 and −4 is less sure. The charge −1 is stable by only 0.03 eV, which is within this method's error, so it may not be stable at all. HSE06 often makes so wide a gap too narrow, by a few tenths of an eV or, in the widest, by over 2 eV, so levels may lie further from one edge or both than is given, and one just inside the true gap may be missed. The edges' error also passes into the formation energies of charged states, and of those with a shallow or localised carrier.", "The chemical potentials rest on energies at 0 K in r²SCAN, by our DFT code, of the elements, the host and any competing phases, each relaxed within its symmetry and searched for lower magnetic states in small cells. Those phases were picked from lists of known and predicted crystals by earlier calculations and learned potentials' estimates, so one may have been missed. Unmeasured cells that seem to be only the host with a little of the guest weren't counted."], "on HSE06": ["Our DFT code then relaxed the perfect cell and seven of the defect's structures in HSE06, on the same lattice. The perfect cell's atoms moved by up to 0.01 Å, which gained 0.01 eV, and the defect's structures were given the same moves beforehand. The valence-band top and the gap of 5.23 eV are HSE06's by our DFT code for the crystal's own cell, whose atoms were relaxed likewise, but on a k-mesh and with its symmetry kept. That hardly changed the gap.", "At each structure's end our DFT code searched for a lower electronic state, with the net spin free. The atoms were held in that search, so it can miss a state that is lower only once they have moved. For the states that count it found none more than 0.03 eV lower.", "With r²SCAN, VASP also relaxed the states that are stable or nearly so in a larger supercell, of 128 atoms whose images lie 11.8 Å apart, and corrected them likewise. That changed their energies by −0.02 eV at +2, −0.03 eV at +1, +0.17 eV at 0, +0.16 eV at −1 and +0.28 eV at −2. HSE06 wasn't run in that cell, and its energies at those charges are given the same changes. A still larger cell might move a level by up to as much again, either way. Any other charge takes the change of the nearest one that was repeated.", "As the Fermi level rises through the gap, the defect's charge goes from +2 to 0, then −2. (+2/0) lies 3.14 eV above the valence-band top and 2.09 eV below the conduction-band bottom. It takes more than one electron at once (negative U), and there the charge +1 lies 0.33 eV higher. (0/−2) lies 4.50 eV above the valence-band top and 0.72 eV below the conduction-band bottom. It takes more than one electron at once, but there the charge −1 lies 0.06 eV higher, so near that a negative U isn't shown.", "Counting from the valence-band top, the study from r²SCAN's energies, in the same gap, has (+2/0) at 3.14 eV; (0/−1) at 4.54 eV; (−1/−2) at 4.60 eV.", "At a charge of +2, it has 4 N at 1.81 Å, where Al had 4 N at 1.90 Å. At a charge of 0, it has 3 N at 1.91 Å, where Al had 4 N at 1.90 Å (of which 1 N is now 2.72 Å away), and one N atom has moved 0.8 Å away from the defect's site. At a charge of −2, it has 2 N at 1.99 Å, where Al had 4 N at 1.90 Å (of which 2 N are now 2.51 to 2.88 Å away), and lies 0.5 Å off the site, and one N atom has moved 0.8 Å away from the defect's site.", "At a charge of −4 it can rearrange, but the best such structure that was found misses being stable by 0.53 eV where it comes nearest: it has 2 N at 2.17 to 2.30 Å and 2 Al at 2.42 Å, where Al had 4 N at 1.90 Å (of which 2 N are now 2.86 to 2.99 Å away), and lies 0.9 Å off the site, and one N atom has moved 1.0 Å away from the defect's site.", "The defect's own relaxation in HSE06 gained 0.02 eV at +2, 0.01 eV at +1, 0.03 eV at 0, 0.03 eV at −1, 0.03 eV at −2, 0.03 eV at −3 and 0.01 eV at −4.", "The following capture's numbers are only for information, and aren't settled, since one of its two states isn't counted as stable. At a charge of 0 the defect can capture a hole from the valence-band top, which frees 2.81 eV. Of that relaxation, 0.27 eV is the correction for the cell's size, mostly for the ions' polarisation beyond it. The motion and its forces are only those within the cell. By the forces that set off that motion, the phonons' mean energy is 59 meV, and so the Huang–Rhys factor is 21. That makes the band 0.64 eV wide at half its height in the cold, and 0.71 eV at 300 K. The two states' parabolas cross 0.49 eV up, which is the classical barrier to capture without light. Any error in HSE06's gap passes into these energies. This capture is at the level (+1/0), 2.81 eV above the valence-band top and 2.42 eV below the conduction-band bottom. That isn't among the levels above, since the state at a charge of +1 misses being stable by 0.33 eV where it comes nearest. In that state, with one unpaired electron and 77% of the atoms' spin on one As and four N, it has 4 N at 1.92 to 1.99 Å, where Al had 4 N at 1.90 Å.", "HSE06 often makes so wide a gap too narrow, by a few tenths of an eV or, in the widest, by over 2 eV, so levels may lie further from one edge or both than is given, and one just inside the true gap may be missed."], "on DD-RSH-CAM": ["Our DFT code then relaxed the perfect cell and seven of the defect's structures in DD-RSH-CAM, on the same lattice. The perfect cell's atoms moved by up to 0.01 Å, which gained 0.00 eV, and the defect's structures were given the same moves beforehand. The valence-band top and the gap of 5.99 eV are DD-RSH-CAM's by our DFT code for the crystal's own cell, whose atoms were relaxed likewise, but on a k-mesh and with its symmetry kept. That hardly changed the gap. DD-RSH-CAM's share of exact exchange falls from 100% at short range to 23% at long range, which is the inverse of the crystal's electronic permittivity, and is half way between at 0.3 Å.", "At each structure's end our DFT code searched for a lower electronic state, with the net spin free. The atoms were held in that search, so it can miss a state that is lower only once they have moved. For the states that count it found none more than 0.03 eV lower.", "With r²SCAN, VASP also relaxed the states that are stable or nearly so in a larger supercell, of 128 atoms whose images lie 11.8 Å apart, and corrected them likewise. That changed their energies by −0.02 eV at +2, −0.03 eV at +1, +0.17 eV at 0, +0.16 eV at −1 and +0.28 eV at −2. DD-RSH-CAM wasn't run in that cell, and its energies at those charges are given the same changes. A still larger cell might move a level by up to as much again, either way. Any other charge takes the change of the nearest one that was repeated.", "As the Fermi level rises through the gap, the defect's charge goes from +2 to 0, then −2. (+2/0) lies 3.79 eV above the valence-band top and 2.20 eV below the conduction-band bottom. It takes more than one electron at once (negative U), and there the charge +1 lies 0.39 eV higher. (0/−2) lies 5.09 eV above the valence-band top and 0.90 eV below the conduction-band bottom. It takes more than one electron at once, but there the charge −1 lies 0.07 eV higher, so near that a negative U isn't shown.", "Counting from the valence-band top, the study from r²SCAN's energies, in HSE06's gap of 5.2 eV, has (+2/0) at 3.14 eV; (0/−1) at 4.54 eV; (−1/−2) at 4.60 eV. That puts (+2/0) 2.09 eV, (0/−1) 0.69 eV and (−1/−2) 0.63 eV below HSE06's conduction-band bottom.", "At a charge of +2, it has 4 N at 1.81 Å, where Al had 4 N at 1.90 Å. At a charge of 0, it has 3 N at 1.91 Å, where Al had 4 N at 1.90 Å (of which 1 N is now 2.75 Å away), and one N atom has moved 0.8 Å away from the defect's site. At a charge of −2, it has 2 N at 1.98 Å, where Al had 4 N at 1.90 Å (of which 2 N are now 2.54 to 2.90 Å away), and lies 0.5 Å off the site, and one N atom has moved 0.8 Å away from the defect's site.", "At a charge of −4 it can rearrange, but the best such structure that was found misses being stable by 0.19 eV where it comes nearest: it has 2 N at 2.12 to 2.36 Å and 2 Al at 2.43 Å, where Al had 4 N at 1.90 Å (of which 2 N are now 2.88 to 3.01 Å away), and lies 0.9 Å off the site, and one N atom has moved 1.0 Å away from the defect's site.", "The defect's own relaxation in DD-RSH-CAM gained 0.03 eV at +2, 0.03 eV at +1, 0.04 eV at 0, 0.04 eV at −1, 0.04 eV at −2, 0.04 eV at −3 and 0.04 eV at −4.", "The following capture's numbers are only for information, and aren't settled, since one of its two states isn't counted as stable. At a charge of 0 the defect can capture a hole from the valence-band top, which frees 3.40 eV. Of that relaxation, 0.28 eV is the correction for the cell's size, mostly for the ions' polarisation beyond it. The motion and its forces are only those within the cell. By the forces that set off that motion, the phonons' mean energy is 63 meV, and so the Huang–Rhys factor is 21. That makes the band 0.68 eV wide at half its height in the cold, and 0.74 eV at 300 K. The two states' parabolas cross 0.80 eV up, which is the classical barrier to capture without light. Any error in DD-RSH-CAM's gap passes into these energies. This capture is at the level (+1/0), 3.40 eV above the valence-band top and 2.59 eV below the conduction-band bottom. That isn't among the levels above, since the state at a charge of +1 misses being stable by 0.39 eV where it comes nearest. In that state, with one unpaired electron and 71% of the atoms' spin on three N and one As, it has 4 N at 1.89 to 1.99 Å, where Al had 4 N at 1.90 Å."]}, "run_times": ["HSE06 single point, with a search for lower states, in our DFT code, 2 runs (64 atoms): 99 to 140 s each on 8 vCPUs (AMD EPYC, Intel Xeon).", "HSE06 relaxation, with a search for lower states, in our DFT code, 8 runs (64 atoms): 53 to 365 s each on 8 vCPUs (AMD EPYC, Intel Xeon).", "HSE06 band edges of the host in our DFT code (16 atoms): 16 s on 16 vCPUs (AMD EPYC).", "HSE06 relaxation of the host's own cell in our DFT code (16 atoms): 155 s on 8 vCPUs (Intel Xeon).", "HSE06 band edges of the host in our DFT code (16 atoms): 84 s on 8 vCPUs (Intel Xeon).", "DD-RSH-CAM single point, with a search for lower states, in our DFT code, 2 runs (64 atoms): 124 to 340 s each on 8 vCPUs (AMD EPYC, Intel Xeon).", "DD-RSH-CAM relaxation, with a search for lower states, in our DFT code, 8 runs (64 atoms): 70 to 1,074 s each on 8 vCPUs (AMD EPYC, Intel Xeon).", "DD-RSH-CAM band edges of the host in our DFT code (16 atoms): 28 s on 16 vCPUs (AMD EPYC).", "DD-RSH-CAM relaxation of the host's own cell in our DFT code (16 atoms): 94 s on 8 vCPUs (AMD EPYC).", "DD-RSH-CAM band edges of the host in our DFT code (16 atoms): 79 s on 8 vCPUs (AMD EPYC).", "HSE06 single point of a reference in our DFT code, 2 runs (1 to 2 atoms): 12 to 65 s each on 8 vCPUs (AMD EPYC).", "r²SCAN single point, with a search for lower states, in our DFT code, 5 runs (64 atoms): 20 to 78 s each on 8 vCPUs (AMD EPYC, Intel Xeon).", "r²SCAN single point of a reference in our DFT code, 2 runs (1 to 2 atoms): 3 to 7 s each on 8 vCPUs (AMD EPYC).", "G₀W₀ of the host in our DFT code (16 atoms): 24 s on 16 vCPUs (AMD EPYC).", "G₀W₀ of a doped supercell in our DFT code, 3 runs (64 atoms): 61 to 119 s each on 16 vCPUs (Intel Xeon)."]}